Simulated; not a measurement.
{"material": "amorphous Hf₈₄Mg₁₆ oxynitride with 49% N", "nominal_atomic_percent": {"Hf": 33.9, "Mg": 6.46, "N": 29.23, "O": 30.42}, "how_its_cells_were_made": "The learned potential PET-MAD-S 1.6 cooled 6 melts of about 100 atoms (starting temperature 4300 to 4500 K) at 95 to 290 K/ps, with its pressure corrected to DFT's, to 45% of their starting temperature, and then to 300 K in a few ps. VASP, in r²SCAN+rVV10 without spin, then relaxed each glass's atoms and volume at 0 K. Springs kept the hot anions from pairing. So fast a quench leaves more disorder than a real glass has, and the composition may really crystallise or unmix.", "cell": "Number 4 of 6. One cell's values scatter about the glass's.", "atoms_in_the_cell": {"Hf": 33, "Mg": 6, "N": 28, "O": 30}, "structure": {"method": "A learned potential's quench, last relaxed in r²SCAN+rVV10 by our DFT code.", "cubic_cell_side_angstrom": 10.711, "positions_angstrom": {"Hf": [[0.47, 10.6, 4.59], [1.82, 9.13, 1.76], [0.67, 0.2, 9.19], [6.57, 5.56, 9.12], [1.65, 3.02, 4.15], [6.12, 8.65, 8.47], [4.47, 2.98, 5.06], [9.94, 4.6, 2.35], [7.49, 5.19, 4.34], [6.7, 3.18, 2.03], [8.3, 3.03, 10.14], [10.07, 1.23, 1.59], [2.31, 5.21, 7.65], [1.36, 6.47, 0.65], [6.17, 0.12, 5.82], [1.46, 3.41, 0.25], [4.09, 2.68, 8.25], [7.07, 6.44, 1.28], [10.27, 5.35, 5.98], [9.02, 2.22, 4.78], [4.83, 8.7, 0.53], [8.11, 7.74, 6.28], [0.43, 8.44, 7.06], [9.89, 5.72, 9.1], [5.14, 8.2, 4.11], [9.03, 8.86, 10.57], [9.66, 7.87, 3.26], [7.18, 3.32, 7.07], [3.22, 10.2, 7.18], [7.42, 10.57, 2.43], [2.2, 7.68, 4.54], [4.19, 0.29, 2.88], [8.44, 0.21, 7.98]], "Mg": [[3.39, 0.48, 10.12], [2.95, 7.82, 9.12], [0.97, 2.47, 7.18], [6.35, 0.72, 10.29], [4.03, 5.46, 2.8], [5.09, 5.99, 6.4]], "N": [[7.37, 9.55, 6.9], [0.28, 1.83, 5.3], [7.74, 1.6, 1.06], [8.65, 4.11, 5.79], [1.78, 9.32, 8.43], [4.4, 9.52, 9.25], [3.29, 9.11, 3.35], [2.76, 3.62, 6.3], [6.71, 6.86, 7.52], [9.97, 8.98, 5.17], [7.08, 4.45, 0.38], [1.85, 9.52, 5.76], [5.46, 4.15, 8.17], [4.76, 1.44, 6.58], [8.37, 8.85, 1.83], [8.37, 3.51, 3.14], [5.98, 4.23, 5.44], [0.99, 7.37, 2.83], [7.77, 1.46, 6.19], [10.69, 5.0, 0.37], [7.48, 9.83, 9.57], [5.94, 7.28, 10.27], [8.73, 6.17, 2.48], [3.9, 6.65, 4.6], [9.69, 6.88, 7.39], [9.07, 0.69, 3.39], [8.33, 4.45, 8.62], [5.95, 10.21, 3.89]], "O": [[0.31, 4.43, 7.66], [6.06, 5.11, 2.69], [4.73, 1.79, 9.89], [2.36, 1.17, 8.08], [1.65, 1.39, 10.61], [3.22, 10.45, 1.15], [0.32, 4.65, 4.11], [5.68, 10.46, 1.24], [2.59, 4.93, 1.19], [2.8, 1.3, 3.98], [2.5, 3.79, 9.2], [0.7, 2.79, 2.27], [0.34, 8.31, 0.46], [8.61, 6.86, 10.22], [0.65, 10.53, 2.56], [3.72, 6.56, 7.8], [10.14, 2.64, 0.07], [3.35, 3.88, 3.62], [4.81, 9.22, 6.28], [1.35, 6.46, 9.25], [7.4, 1.82, 8.82], [6.75, 7.14, 4.8], [5.55, 7.62, 2.19], [9.13, 6.55, 4.83], [1.35, 6.64, 6.21], [9.91, 9.5, 8.42], [3.0, 7.8, 0.49], [10.24, 1.37, 8.09], [5.35, 2.1, 3.17], [10.07, 10.66, 0.07]]}}, "density": {"method": "The volume that VASP's r²SCAN+rVV10 gave after the learned potential's quench.", "known_error": "It was 4% from the measured density (root mean square) in 45 oxide glasses and dense films.", "g_per_cm3": 9.33}, "thermal_conductivity": {"method": "Calculated by the harmonic theory of Allen and Feldman, in r²SCAN+rVV10 without spin, by our plane-wave PAW DFT code. That relaxed the cell's atoms again at its volume, to 0.003 eV/Å, and found its force constants by perturbation theory, at 500 eV and Γ. They were interpolated to 4×4×4 wavevectors, with the long-ranged forces of the Born charges. A mode's diffusivity sums its couplings to the others by the heat flux, and we gave that sum's delta function a Gaussian's standard deviation of 1.2 meV, which is four spacings of the lower half of the modes. The modes have Bose–Einstein statistics, and the structure is frozen at every temperature. Anharmonicity, the long free paths of sound waves, any electrons' heat and a film's interfaces are left out.", "known_error": "It usually reads low, and it failed its check on films. For about 55 bulk oxide glasses at room temperature, it gave a median 0.8 of the measured value, and 0.65 to 1.1 for eight in ten. About a quarter of those were measured as diffusivities, which we multiplied by our own heat capacities. For 19 oxide and nitride films the median was 0.8 too, but that range was 0.5 to 1.6, and it predicted the changes between one laboratory's films no better than assuming none. In–Zn and In–Ga–Zn oxides read 0.45 to 0.75, and no oxide of Hf or Zr could be checked. Other temperatures are nearly unchecked, and the cold values can be much lower still, as Si₃N₄'s was at 100 K.", "at_300_k_w_per_m_k": 0.79, "along_x_y_and_z_at_300_k_w_per_m_k": [0.746, 0.838, 0.786], "by_temperature_w_per_m_k": {"100 K": 0.406, "150 K": 0.544, "200 K": 0.652, "250 K": 0.732, "300 K": 0.79, "400 K": 0.863, "500 K": 0.904, "600 K": 0.928}}, "dielectric_response": {"method": "Perturbation theory in r²SCAN+rVV10 by our DFT code, on a shifted 2×2×2 mesh, with the ions' part from the harmonic modes at Γ. One soft mode can dominate that part in a cell.", "known_error": "These weren't themselves checked against measurements. In 356 oxide cells both constants were a median 2% above those of a method in VASP, whose static constant erred by about 25% against measured oxides. That one was 1.6 to 1.8 times too high for five of nine films with much La or Zr, and only 0.4 to 0.6 of the four highest measured constants, those of Nb₂O₅, SrTa₂O₆, LaLuO₃ and a bismuth borate.", "electronic_dielectric_constant": 5.75, "static_dielectric_constant": 31.2, "mean_born_charges_e": {"Hf": 4.8, "Mg": 2.21, "N": -3.25, "O": -2.68}}, "notes_on_the_results": {"remarks": ["2 of the 6 melts showed Bragg peaks at first, and ended amorphous only when cooled again, faster."]}, "run_times": ["r²SCAN+rVV10 relaxation, perturbation theory with a field and Allen–Feldman sums in our DFT code (97 atoms): 850 s on 16 vCPUs (AMD EPYC)."]}